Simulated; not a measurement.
{"formula": "MnCrCl6", "space_group": "C2", "property": "altermagnetism and spin splitting", "method": {"name": "r²SCAN+U+rVV10 (U = 1.7 eV on Mn and 1 eV on Cr)", "program": "dft", "known_error": "Its classing of a given order agreed with a second analysis for all 137 antiferromagnets in our tests, so it is as sure as the calculated order and structure."}, "notes": ["In the calculated order, spins are opposed in all of the Cr–Mn pairs at 3.46 Å and in none at 3.51 Å. The real crystal's pattern can be another.", "The remaining notes are on the crystal's structure and ground state.", "In our tests on five chlorides and bromides, the gap in r²SCAN with a U was up to 1.5 eV too narrow.", "r²SCAN+U+rVV10 can choose the wrong magnetic order, or give one to a crystal that really has none."], "structure": {"cell": {"a": 5.949, "b": 10.573, "c": 6.039, "beta": 106.61}, "sites": [["Mn", "2a", 0, 0, 0], ["Cr", "2a", 0, 0.6681, 0], ["Cl", "4c", 0.221, 0.8247, 0.2327], ["Cl", "4c", 0.2429, 0.6554, 0.759], ["Cl", "4c", 0.2493, 0.5079, 0.2259]], "relaxed_in": "r²SCAN+U+rVV10 (U = 1.7 eV on Mn and 1 eV on Cr)", "starting_structure": "a calculated one from the Open Quantum Materials Database"}, "values": {"is_altermagnet": false, "largest_spin_moment_within_a_sphere_μB": 3.79}, "ground_state": {"method": "r²SCAN+U+rVV10", "program": "dft", "energy_above_hull_meV_per_atom": 13, "magnetic_order": "antiferromagnetic"}, "notes_on_the_results": {"notes": ["It isn't an altermagnet, since a translation takes one spin's atoms to the other's, which makes the two spins' bands the same at every k-point. None of the orders that were searched is one."]}}